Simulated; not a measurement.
{"formula": "Cs2Li2SiSe4", "space_group": "P-1", "property": "refractive index and optical absorption", "method": {"name": "r²SCAN+rVV10 by independent particles, moved to HSE06's gap, without excitons, local fields, phonons or spin–orbit coupling", "program": "dft", "known_error": "In our tests on 54 crystals with direct gaps over 1.2 eV, it missed the refractive index measured below the gap by 3% on average, while Abbe numbers were about a quarter too high, and absorption near the edge was often only half the measured."}, "notes": ["The onsets share the error of HSE06's gap. In our tests on 150 semiconductors to which it gave 1 to 4 eV, HSE06 missed the measured gap by 0.3 eV on average, and was up to about 1 eV too narrow in ionic ones.", "The remaining notes are on the crystal's structure and ground state.", "The gap in r²SCAN+rVV10 is typically 20 to 30% too narrow, by our tests."], "values": {"refractive_index_at_long_wavelengths": 2.06, "electronic_permittivity": 4.23, "refractive_index_at_589_nm": 2.14, "refractive_index_at_589_nm_by_polarisation": {"at 19° from a": 2.11, "at 9° from b": 2.15, "at 21° from c": 2.16}, "birefringence_at_long_wavelengths": 0.034, "birefringence_at_589_nm": 0.042, "abbe_number": 17, "onset_of_direct_absorption_at_1_per_μm_eV": 3.65, "onset_above_band_gap_eV": 0.34, "onset_of_direct_absorption_at_10_per_μm_eV": 4.1, "direct_absorption_at_589_nm_per_μm": 0, "efficiency_of_an_ideal_solar_cell_0.5_μm_thick_by_direct_absorption_percent": 0.8}, "structure": {"cell": {"a": 7.068, "b": 7.084, "c": 10.889, "alpha": 75.33, "beta": 87.55, "gamma": 86.86}, "sites": [["Cs", "2i", 0.15, 0.4791, 0.2715], ["Cs", "2i", 0.2965, 0.2334, 0.9386], ["Li", "2i", 0.1916, 0.9287, 0.458], ["Li", "2i", 0.4425, 0.2742, 0.5852], ["Si", "2i", 0.3208, 0.8611, 0.733], ["Se", "2i", 0.131, 0.1199, 0.6226], ["Se", "2i", 0.1987, 0.7344, 0.9269], ["Se", "2i", 0.3447, 0.6301, 0.6152], ["Se", "2i", 0.3927, 0.0091, 0.2584]], "relaxed_in": "r²SCAN+rVV10", "starting_structure": "a guess, made by putting other elements into another crystal's structure, and relaxing or resizing it with learned potentials"}, "ground_state": {"method": "r²SCAN+rVV10", "program": "dft", "energy_above_hull_meV_per_atom": 0, "magnetic_order": "none"}, "notes_on_the_results": {"notes": ["Every transition is moved up by 0.53 eV, which makes the least direct gap 3.42 eV, as in HSE06. The band gap in HSE06 is 3.32 eV, and without phonons nothing is absorbed between the two.", "The transition across r²SCAN+rVV10's least direct gap, at Γ, is weak: its Kane energy 2|p|²/m is 0.44 eV, as a mean over polarisations. The first transition at that point whose mean Kane energy is 1 eV or more lies 0.53 eV higher.", "Some polarisation reaches 1 per μm at 3.48 eV, and at 3.90 eV all of them do, a spread of 0.42 eV. The first polarisation lies at 26° from b and the last at 54° from b, 77° apart.", "Up to 10 eV, the mean ε₂, smoothed by 0.1 eV, has a peak of 7.5 at 7.2 eV."]}, "run_times": {"this_property": ["HSE06 single point with band energies (18 atoms, 24 k-points, bands at 5 k-points): 36 s on 32 vCPUs (Intel Xeon).", "r²SCAN+rVV10 single point with independent-particle optics (18 atoms, 36 k-points, 185 bands, k·p interpolation between the k-points): 80 s on 16 vCPUs (Intel Xeon).", "r²SCAN+rVV10 single point with independent-particle optics (18 atoms, 36 k-points, 1 k-point for the optics, 40 empty bands): 42 s on 16 vCPUs (Intel Xeon).", "Together these used 52 vCPU-minutes."]}}